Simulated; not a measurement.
{"formula": "Sb2S3", "space_group": "Pnma", "property": "the electronic and static permittivities, Born charges and optical vibrations at Γ", "method": {"name": "the dielectric response, starting from the crystal as relaxed in r²SCANh", "program": "our DFT code", "as_run": ["Our DFT code calculated the response to a field and the vibrations at Γ by perturbation theory in r²SCANh, for the relaxed crystal. The force constants come from a coarser k-mesh than usual, and are corrected by the change that r²SCAN shows between the two."], "in_general": "Perturbation theory gives the electronic permittivity and, except in most magnets, the Born charges. Where it can't take the ground state's functional, another stands in. Harmonic vibrations give the ions' part. Against measurements, r²SCAN's electronic permittivity was typically 5% off (HSE06's 2%), at worst 31% high or 66% low, and the top frequency 3%. Across 120 crystals, r²SCAN's static permittivity was typically 4% off below 20, and 21% above. Our DFT code gives the electrons' response and force constants. A repeat uses VASP. Our own scripts take slopes where runs give only forces or Berry phases, impose symmetry and sum rules, find the modes, and apply Gonze and Lee's formulas."}, "notes": ["Our DFT code calculated the response to a field and the vibrations at Γ by perturbation theory in r²SCANh, for the relaxed crystal. The force constants come from a coarser k-mesh than usual, and are corrected by the change that r²SCAN shows between the two."], "caution": "Some of these results are doubtful; see the notes after them.", "values": {"electronic_permittivity": null, "static_permittivity": null, "refractive_index": null, "birefringence": null, "lowest_optical_vibration_at_Γ_in_cm⁻¹": null, "highest_vibration_at_Γ_without_the_longitudinal_shift_in_cm⁻¹": null, "highest_vibration_at_Γ_with_the_longitudinal_shift_in_cm⁻¹": null}, "structure": {"cell": {"a": 11.82, "b": 3.828, "c": 11.452}, "sites": [["Sb", "4c", 0.036, 0.25, 0.1743], ["Sb", "4c", 0.3583, 0.25, 0.9658], ["S", "4c", 0.0481, 0.25, 0.6193], ["S", "4c", 0.1992, 0.25, 0.3126], ["S", "4c", 0.375, 0.25, 0.5635]], "relaxed_in": "r²SCANh", "starting_structure": "a measured one from the Crystallography Open Database"}, "notes_on_the_results": {"notes": ["This tool's values are printed only as calculated, and are too unsure to count as results. The response to a field didn't converge with the k-points of our usual mesh, nor with those of a finer one.", "Electronic permittivity ε∞, with the ions held: 6.11 along a, 11.27 along b and 9.48 along c, with a mean of 8.96. Well below the gap and above the vibrations, the mean gives a refractive index of 2.993, and the birefringence is 0.885.", "Born charges in e, as means over directions: Sb1 +3.88 (principal values +1.38, +4.85 and +5.41), Sb2 +4.29 (principal values +2.30, +3.86 and +6.72), S1 −2.83 (principal values −3.70, −3.39 and −1.40), S2 −2.58 (principal values −3.61, −3.23 and −0.90), S3 −2.76 (principal values −4.25, −2.98 and −1.06).", "Static permittivity, with the ions free and the cell held: 8.82 along a, 156 along b and 43.5 along c, with a mean of 69.5. Of the 60.6 that the ions add to the mean, 33.9 comes from the vibration at 37 cm⁻¹ (kinetic energy 89% Sb and 11% S), 13.7 from that at 109 cm⁻¹ (73% S and 27% Sb) and 4.87 from that at 92 cm⁻¹ (65% Sb and 35% S). The lowest vibration that adds 0.1 or more is at 27 cm⁻¹ (68% Sb and 32% S), and adds 0.19. The polar vibrations' mean frequency, weighted by what each adds and taken over inverse squares, is 45 cm⁻¹.", "Optical vibrations at Γ, without the longitudinal shift, run from 20 to 357 cm⁻¹, and number 57. The lowest one's kinetic energy is 87% Sb and 13% S, and the highest one's 79% S and 21% Sb. With the field that a long polar wave brings, the highest frequency in any direction is 360 cm⁻¹."], "on_the_method": {"caveats": ["This tool's values are printed only as calculated, and are too unsure to count as results."]}}, "run_times": {"this_calculation": ["Our DFT code, r²SCANh DFPT Γ-point phonons with their ground state (20 atoms, 6 k-points): 34 min on 16 vCPUs (Intel Xeon).", "Our DFT code, r²SCAN DFPT Γ-point phonons with their ground state, 2 runs (20 atoms): 4.5 min (6 k-points) and 24 min (32 k-points) on 16 vCPUs (Intel Xeon).", "Our DFT code, r²SCANh single point (20 atoms, 12 k-points): 2.1 min on 16 vCPUs (AMD EPYC).", "Our DFT code, r²SCANh DFPT permittivity and Born charges with their ground state, 2 runs (20 atoms): 6.4 min (12 k-points) and 15 min (32 k-points) on 32 vCPUs (AMD EPYC).", "Our DFT code, r²SCAN DFPT permittivity and Born charges with their ground state, 3 runs (20 atoms): from 2.4 min (12 k-points) to 12 min (32 k-points, 192-point k-mesh for the field's response in a reduced basis) on 16 vCPUs, summing to 18 min.", "Together these used 33 vCPU-hours."]}}